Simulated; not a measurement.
{"formula": "TiO2", "space_group": "Pnma", "property": "spin–orbit splittings at the band edges", "method": {"name": "r²SCAN with spin–orbit coupling", "program": "dft", "known_error": "In our tests on 11 semiconductors with no atom heavier than tellurium, r²SCAN's split-off energies were typically 5% under the measured ones (in Carrier and Wei, arXiv:cond-mat/0403409), while its gaps are usually too narrow, and its spin splittings have had only one test against measurement (Sakano et al., arXiv:1205.3005)."}, "notes": ["The bands, and so the gap, were made self-consistent with spin–orbit coupling, with no atom moved.", "The crystal has an inversion, which with time reversal keeps every level twofold, so no band's spins are split.", "Coordinates of k are in the reciprocal axes of the conventional cell.", "The remaining notes are on the crystal's structure and ground state.", "A real form can lie above another if it is made at high pressure or temperature. DFT can also misrank two forms, as r²SCAN puts rutile above anatase, and hcp Co above bcc.", "The gap in r²SCAN is typically 20 to 30% too narrow, by our tests."], "values": {"r²SCAN_gap_without_the_coupling_eV": 2.95, "r²SCAN_gap_with_the_coupling_eV": 2.95, "valence_top_at": "near k = (0, 0.06, 0)", "conduction_bottom_at": "near k = (0, 0.26, 0)", "valence_spin_splitting_meV": 0, "valence_spin_splitting_coefficient_α_eV_Å": 0, "conduction_spin_splitting_meV": 0, "conduction_spin_splitting_coefficient_α_eV_Å": 0}, "measured": ["Measured on TiO2 (anatase, I41/amd): band gap 3.2 eV.", "Measured on TiO2 (anatase, I41/amd): band gap 3.2 eV (bulk value).", "Measured on TiO2 (anatase, I41/amd): band gap 3.2 eV (bulk)."], "structure": {"cell": {"a": 9.402, "b": 2.96, "c": 4.887}, "sites": [["Ti", "4c", 0.1365, 0.25, 0.0867], ["O", "4c", 0.2648, 0.25, 0.3785], ["O", "4c", 0.4736, 0.25, 0.7074]], "relaxed_in": "r²SCAN", "starting_structure": "a measured one from the Crystallography Open Database"}, "ground_state": {"method": "r²SCAN", "program": "dft", "energy_above_hull_meV_per_atom": 57, "magnetic_order": "none"}, "notes_on_the_results": {"notes": ["Without the coupling, the valence edge at Γ has three levels within 233 meV. With it, the second pair of levels there lies 100 meV lower than the first, and the third 232 meV lower. The closest fit to one threefold level has a split-off energy of under 1 meV. That doesn't count as a value, since unrelated levels can fit so small an energy by chance.", "Without the coupling, the conduction edge isn't a threefold level that lies clear of the other bands, so it gets no split-off energy.", "The remaining notes are on the crystal's structure and ground state.", "The crystal lies 57 meV per atom above another structure of this formula, a measured one (COD 7206075) in space group I4_1/amd."]}, "run_times": {"this_property": ["r²SCAN+SOC single point with band energies (12 atoms, 64 k-points, with a search for the band edges): 49 s on 16 vCPUs (AMD EPYC)."]}}